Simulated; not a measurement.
{"formula": "TbAg2O4", "space_group": "C2/c", "property": "relaxed structure and formation energy", "method": {"name": "r²SCAN", "program": "our DFT code", "known_error": "On compounds of trivalent lanthanides with 4f in the core in our tests, it missed measured volumes by 1.5% and five formation enthalpies by 0.1 eV per atom on average. Its competing phases and elements may have used any of our builds. Put on one zero, their energies agreed within 0.13 meV per atom in nine of ten, but about one magnetic run in fifty ended in another state."}, "notes": ["A learned potential took the relaxation's first steps, and DFT finished it. No distortion of lower symmetry was looked for, except any that an order of spins or orbitals brings, so the crystal may be unstable against one.", "The hull is built from a list of measured and predicted phases of these elements, in the same method. Most of those were relaxed by a learned potential and then loosely by DFT, which in a few left the potential's cell as it was.", "A label such as Ag1 counts that element's sites, in the structure's order.", "Our list of phases has no other structure of this formula, so none was compared.", "Tb is calculated as trivalent, with its 4f electrons held in the core, so their moment and levels are left out. Its PAW file is pslibrary's, regenerated with an added f projector that was set by agreement with VASP.", "Holding 4f in the core leaves false steps in formation energy from one lanthanide to the next. In our tests against measurement, and relative to La₂O₃, the sesquioxides in plain r²SCAN are bound too weakly by 0.4 eV for each Pr, 0.25 for Nd and 0.1 for Sm, and too strongly by up to 0.1 for Tb to Er and 0.2 for Tm. Gd's and Lu's, with 4f in the valence, are 0.15 and 0.2 too weak on that scale. The steps are smaller in alloys. The energy above the hull mostly cancels these steps. A frozen 4f shell overstates the lanthanides' contraction. In our r²SCAN tests against measured cells, insulators' volumes were typically 2% too large with Pr or Nd and 1 to 2% too small with Dy to Tm, against 0.5% too large with Y, La or Lu. Tb's filled 4f level can really lie above the anions' bands, and narrow the gap greatly. Tb₂O₃'s measured optical gap is 3.8 eV (quoted by Gillen et al., arXiv:1208.0503), while in our test HSE06 gave 5.1 with Tb's 4f shell frozen.", "Its gap is called direct or indirect in the zone of the magnetic cell, which is twice as large as the crystal's primitive cell and folds its bands.", "r²SCAN can choose the wrong magnetic order, or give one to a crystal that really has none."], "caution": "Some of these results are doubtful; see the notes after them.", "structure": {"cell": {"a": 8.191, "b": 10.059, "c": 5.879, "beta": 133.11}, "sites": [["Ag", "4a", 0, 0, 0], ["Ag", "4c", 0.25, 0.25, 0], ["Tb", "4e", 0, 0.3753, 0.25], ["O", "8f", 0.1678, 0.1839, 0.2317], ["O", "8f", 0.1852, 0.4289, 0.0794]], "relaxed_in": "r²SCAN", "before_relaxation": {"source": "a guess, made by putting other elements into another crystal's structure, and relaxing or resizing it with learned potentials", "space_group": "C2/c", "cell": {"a": 8.271, "b": 10.026, "c": 5.87, "beta": 133.67}, "sites": [["Ag", "4a", 0, 0, 0], ["Ag", "4c", 0.25, 0.25, 0], ["Tb", "4e", 0, 0.3751, 0.25], ["O", "8f", 0.167, 0.184, 0.231], ["O", "8f", 0.184, 0.4298, 0.0821]]}}, "values": {"formation_energy_eV_per_atom": -1.519, "energy_above_hull_meV_per_atom": 0, "band_gap_eV": 0.48, "gap_is_direct": false, "least_direct_gap_eV": 0.57, "density_g_per_cm3": 8.24, "volume_Å3_per_atom": 12.63, "magnetic_order_without_4f_moments": "antiferromagnetic", "kind_of_order_is_decided_in_this_method": true, "net_moment_without_4f_moments_μB_per_formula_unit": 0.0, "dimensions_of_bonding": 3, "is_polar": false, "nearest_neighbours_Å": {"Ag–O": 2.0, "Tb–O": 2.38}, "neighbours": {"Ag1": "6 O (2 at 2.14, 2 at 2.15 and 2 at 3.00 Å) and 2 Ag at 2.94 Å [AgO₄ square, angles 79 to 101°; 2 more O at 3.28 Å]", "Ag2": "4 O (2 at 2.00 and 2 at 2.02 Å) and 2 Ag at 2.99 Å [AgO₄ square, angles 83 to 97°]", "Tb": "8 O at 2.38 to 2.43 Å", "O1": "2 Ag at 2.00 and 2.15 Å (103° apart) and 2 Tb at 2.39 and 2.41 Å", "O2": "3 Ag (1 at 2.02, 1 at 2.14 and 1 at 3.00 Å) and 2 Tb at 2.38 and 2.43 Å"}, "shortest_distances_of_other_pairs_Å": {"Ag–Tb": 3.47, "Tb–Tb": 3.86}, "lowest_mixture_of_other_formulas": [{"formula": "AgO", "space_group": "P2_1/c", "share_of_atoms": 0.476, "formation_energy_eV_per_atom": -0.156, "structure_is_from": "the Materials Project"}, {"formula": "Tb3AgO6", "space_group": "P-1", "share_of_atoms": 0.476, "formation_energy_eV_per_atom": -2.967, "structure_is_from": "OQMD"}, {"formula": "O2", "space_group": "C2/m", "share_of_atoms": 0.048, "formation_energy_eV_per_atom": -0.028, "structure_is_from": "the Materials Project"}], "energy_above_that_mixture_meV_per_atom": -30}, "notes_on_the_results": {"notes": ["Through its 6 O, Ag1 shares edges with 4 Ag and 4 Tb, and corners with 2 Ag (Ag–O–Ag 105°) and 4 Tb. Through its 4 O, Ag2 shares edges with 2 Ag and 2 Tb, and corners with 2 Ag (Ag–O–Ag 105°) and 4 Tb. Through its 8 O, Tb shares edges with 6 Ag and 4 Tb, and corners with 8 Ag.", "The formation energy is relative to fcc Ag, hcp Tb (taken without spin, though weak 5d moments would lower that metal by about 20 meV per atom in r²SCAN with 4f frozen) and O₂ molecules.", "The relaxed crystal is itself among the listed phases, one built by analogy with a form of YCu₂O₄.", "Without a U, the gap in r²SCAN of a compound with moments on an open d shell can be several times too narrow."]}, "run_times": {"relaxation_and_ground_state": ["The learned potential PET-OMat, first guess at the structure, which DFT may not use (14 atoms): 7 s on 4 vCPUs (AMD EPYC).", "Our DFT code, r²SCAN single point, 2 runs (14 atoms): 7 s (5×5×5 k-mesh, light settings) and 9 s (60 k-points, spin-polarised) on 4 vCPUs (AMD EPYC).", "Our DFT code, r²SCAN single point, 13 runs (spin-polarised): from 4 s (14 atoms, 5×5×5 k-mesh, light settings) to 2.1 min (28 atoms, 270 k-points) on 16 vCPUs, summing to 5.8 min.", "Our DFT code, r²SCAN relaxation, 2 runs (spin-polarised): 16 s (14 atoms, 224 k-points, 8 steps) and 59 s (28 atoms, 270 k-points, 7 steps) on 16 vCPUs (AMD EPYC).", "Our DFT code, r²SCAN single point with band energies, 3 runs (28 atoms, 270 k-points, spin-polarised): from 32 s (bands at 10 k-points) to 2.4 min (bands at 36 k-points) on 16 vCPUs, summing to 3.7 min.", "Together these used 2.9 vCPU-hours."]}}